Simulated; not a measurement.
{"formula": "GeSe2", "space_group": "I-42d", "property": "point defect", "of": {"defect": "As on Ge's site"}, "method": {"name": "HSE06 supercell at one k-point, with the atoms relaxed from where r²SCAN+rVV10 left them after a search in PBEsol, and corrected for its size, with r²SCAN+rVV10's changes of energy in a larger supercell of 96 atoms", "program": "VASP 6.6.1, with our DFT code for the band gap and the permittivities, and pydefect 0.10.1 for the correction", "known_error": "Twenty donors' levels were 0.13 eV from measured ones on average, but the eight deeper than 0.1 eV were 0.3 off and the worst 1.2; those tests had no larger supercell and no relaxation in the hybrid."}, "notes": ["Charges from +1 to −1 were calculated, in a supercell of 48 atoms whose images lie 11.6 Å apart. There, at one mean-value k-point, away from Γ, VASP relaxed seven defect structures with PBEsol, and then, with r²SCAN+rVV10, the best at each charge that the defect held. A relaxation stops, often at its first step in the second functional, once it is predicted to gain under 4 meV more in the first or 8 meV in the second, and that gain is counted. One that runs out of steps may have up to 50 meV left. The size correction (after Kumagai and Oba) uses a static permittivity of 9.4 to 10.5 by axis.", "Only the nearest neighbours are listed, so longer bonds may be left out.", "The remaining notes are on the crystal's structure and ground state.", "The gap in r²SCAN+rVV10 is typically 20 to 30% too narrow, by our tests."], "caution": "Some of these results are doubtful; see the notes after them.", "values": {"host_band_gap_eV": 2.46, "stable_charges": [1, 0, -1], "transition_levels": [{"charges": "+1/0", "above_valence_band_eV": 1.23, "below_conduction_band_eV": 1.23}, {"charges": "0/-1", "above_valence_band_eV": 1.28, "below_conduction_band_eV": 1.18}], "capture_of_a_carrier": {"charge_before": 1, "captures": "electron", "zero_phonon_line_eV": 1.23, "relaxation_energy_eV": 0.5, "mean_phonon_energy_meV": 25, "huang_rhys_factor": 19.8, "classical_barrier_to_nonradiative_capture_eV": 0.26, "emission_peak_if_radiative_eV": 0.73, "emission_width_at_300_K_eV": 0.4}}, "structure": {"cell": {"a": 5.796, "c": 9.631}, "sites": [["Ge", "4a", 0, 0, 0], ["Se", "8d", 0.2475, 0.25, 0.125]], "relaxed_in": "r²SCAN+rVV10", "starting_structure": "a calculated one from the Materials Project"}, "ground_state": {"method": "r²SCAN+rVV10", "program": "our DFT code", "energy_above_hull_meV_per_atom": 0, "magnetic_order": "none"}, "notes_on_the_results": {"notes": ["VASP then relaxed the perfect cell and three of the defect's structures in HSE06, on the same lattice but without dispersion forces. The perfect cell's atoms moved by up to 0.02 Å, which gained 0.06 eV, and the defect's structures were given the same moves beforehand. The valence-band top is the perfect cell's highest level, moved by r²SCAN's step from its k-point to the true top. The gap of 2.46 eV is HSE06's by our DFT code on r²SCAN's structure, plus the 0.09 eV by which relaxing widened it at the cell's k-point.", "With r²SCAN+rVV10, VASP also relaxed the states that are stable or nearly so in a larger supercell, of 96 atoms whose images lie 15.1 Å apart, and corrected them likewise. That changed their energies by 0.00 eV at +1, −0.01 eV at 0 and −0.05 eV at −1. HSE06 wasn't run in that cell, and its energies at those charges are given the same changes.", "As the Fermi level rises through the gap, the defect's charge goes from +1 to 0, then −1. (+1/0) lies 1.23 eV above the valence-band top and 1.23 eV below the conduction-band bottom. (0/−1) lies 1.28 eV above the valence-band top and 1.18 eV below the conduction-band bottom.", "Counting from the valence-band top, the study from r²SCAN+rVV10's energies, in HSE06's gap of 2.37 eV on r²SCAN's structure, has (+1/0) at 1.01 eV; (0/−1) at 1.12 eV.", "At a charge of +1, it has 4 Se at 2.34 Å, where Ge had 4 Se at 2.36 Å. At a charge of 0, with one unpaired electron and 71% of the atoms' spin on two Se and one As, it has 4 Se at 2.40 to 2.50 Å, where Ge had 4 Se at 2.36 Å. At a charge of −1, it has 4 Se at 2.43 to 2.66 Å, where Ge had 4 Se at 2.36 Å, and lies 0.5 Å off the site.", "The defect's own relaxation in HSE06 gained 0.01 eV at +1, 0.01 eV at 0 and 0.02 eV at −1.", "At a charge of +1 the defect can capture an electron from the conduction-band bottom, which frees 1.23 eV. The atoms then move, by 6.2 amu^½ Å in mass-weighted distance, and give 0.50 eV to phonons, so the emission peaks at 0.73 eV. Of that relaxation, 0.08 eV is the correction for the cell's size, mostly for the ions' polarisation beyond it. The motion and its forces are only those within the cell. By the forces that set off that motion, the phonons' mean energy is 25 meV, and so the Huang–Rhys factor is 20. That makes the band 0.27 eV wide at half its height in the cold, and 0.40 eV at 300 K. The two states' parabolas cross 0.26 eV up, which is the classical barrier to capture without light. Any error in HSE06's gap passes into these energies. Stiff modes rule the phonons' mean energy, so the Huang–Rhys factor is a lower bound. In our one test, HSE06 put the emission of C in GaN 0.6 eV too low.", "The charge 0 is stable by only 0.03 eV, which is within this method's error, so it may not be stable at all. HSE06 often makes so wide a gap too narrow, by a few tenths of an eV or, in the widest, by over 2 eV, so levels may lie further from one edge or both than is given, and one just inside the true gap may be missed."]}, "run_times": {"this_property": ["Our DFT code, r²SCAN single point, 2 runs (6 atoms): 5 s (75 k-points) and 11 s (245 k-points) on 4 vCPUs (Intel Xeon 6975P-C).", "Our DFT code, r²SCAN single point with band energies, 3 runs (6 atoms): from 4 s (5×5×5 k-mesh, bands at 4 k-points) to 8 s (75 k-points, bands at 29 k-points) on 4 vCPUs, summing to 18 s.", "Our DFT code, HSE06 single point with band energies (6 atoms, 75 k-points, bands at 8 k-points): 40 s on 16 vCPUs (AMD EPYC).", "Our DFT code, r²SCAN DFPT Γ-point phonons, permittivity and Born charges with their ground state (6 atoms, 5×5×5 k-mesh, 5×5×5 k-mesh for the density and further k-points of its own for the field's response): 64 s on 4 vCPUs (Intel Xeon 6975P-C).", "pydefect, finite-size charge corrections, 18 runs: 2 to 3 s each on 4 vCPUs (AMD EPYC), summing to 41 s.", "Its runs, timed or not, include those on the perfect crystal, and the semilocal search for the defect's structures."]}}